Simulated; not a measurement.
{"material": "amorphous SiO₂/largely crystalline HfO₂ with an oxide layer of 75% Sr and 25% Ta", "family": "dipole layers between amorphous silica and largely crystalline hafnia", "design": {"dopant": "Sr", "codopant": "Ta", "share": 25}, "added_cations_1e14_per_cm2": {"Sr": 5.44, "Ta": 1.81}, "method": "Learned potentials made this structure. NEP89 quenched the two films, and PET-MAD relaxed them, and then, with every mass set to 25 u, melted the middle of the stack at 5000 K, held it at 3200 K for 4.5 ps, cooled it to 1400 K in 9 ps and then to 100 K, and relaxed it. r²SCAN at 500 eV (PAW, Γ point, dipole correction) then relaxed it for up to 12 steps, towards 0.12 eV/Å. Atoms tagged 0 stayed where the potentials put them, and those tagged 2 moved as one body. The undoped stacks' and crystalline oxides' values were calculated beforehand in the DFT code, with the same PAW files. A threshold shift is the vacuum step of a blank, which is the same stack with a layer of HfO₂, less this stack's.", "check_against_measurements": "This method missed its check: for six elements, differences between mean shifts were 0.32 V off, where 0.25 was allowed and predicting no change gives 0.44. That supports a large change's direction, and not its size. The other quantities are unchecked. Measured with Sr alone, in other stacks: the most negative of five caps of unknown dose (Kirsch et al., Applied Physics Letters, 2008), whose shifts were 0.25 to 0.6 V in size (Sivasubramani et al., VLSI Symposium 2007).", "limits": "There is no silicon channel, gate metal or fixed charge, and the layer was put at the interface by hand. The potentials have no explicit long-range electrostatics. PET-MAD's energies favour large dipoles more than r²SCAN's do, so it probably exaggerates differences between layers. The slab's free faces can set its gap. The melt's height is fixed by an assumed volume for each oxide, which the added thickness mostly repeats.", "note": "This is one small glass. Its step scatters from glass to glass by 0.6 to 1.2 V, depending on the layer, so only the mean of many is a prediction. A state's shares are as the DFT code divides it among the atoms, and another division would give other shares.", "zero_of_the_shifts": "The blank only adds HfO₂ to HfO₂, which should shift nothing, yet its vacuum step lies 0.26 ± 0.05 V from that of the stack with no layer, for an unknown cause. So the zero of these shifts is unsure by about that much, and those from the blank were mostly more negative than the measured ones.", "threshold_shift_of_all_cells_V": {"mean": -0.908, "standard_error": 0.078, "cells": 128, "mean_from_the_stack_with_no_layer": -0.643}, "r2SCAN": {"vacuum_step_hafnia_less_silica_eV": -0.647, "slab_gap_eV": 3.898, "highest_filled_state_shares": {"Si": 0.02, "O": 0.94, "Hf": 0.02, "Sr": 0.02, "Ta": 0.0}, "lowest_empty_state_shares": {"Si": 0.0, "O": 0.38, "Hf": 0.17, "Sr": 0.0, "Ta": 0.44}, "threshold_shift_V": -0.98, "largest_force_left_eV_per_angstrom": 0.067, "dopants": {"Sr": {"effective_coordination_number": 5.48, "oxygen_bond_angstrom": 2.582, "share_of_its_oxygens_on_Si": 0.7, "share_of_its_oxygens_on_Hf": 0.37}, "Ta": {"effective_coordination_number": 4.59, "oxygen_bond_angstrom": 1.928, "share_of_its_oxygens_on_Si": 0.1, "share_of_its_oxygens_on_Hf": 0.6}}, "Si_O_Si_bridges": 41, "oxygens_on_one_Si": 14, "O_O_bonds": 0}, "structure_from_the_learned_potentials": {"cell_angstrom": [10.5, 10.5, 29.0], "elements": "Si Si O O Si O O Si O Si Si Si O O O O Si Si O O O O Si O O O O O Si O Si O O O O O Si O Si O Si O O O O O O O O O Si O Si Si Si Si O Si O O O O O Si Si O O O O O O Si O O O O O O Hf O O O O O Hf O O Hf O Hf O O Hf O O O Hf Hf O Hf Hf O O Hf O O O O Hf Hf O Hf Hf Hf O O O O Hf O O O O O O O Hf O Hf Hf O O Hf O O O O Hf Hf Hf O Hf O O Sr O O O O O Sr O O O Ta Sr O Sr Ta Sr O O Sr", "tags": "1001111011100101110100101010010110101001110001111110100011100001001110101122122121122222211111211212222112122221212111122211111121222121212111221111111111111111111", "positions_angstrom": [[5.098, 3.544, 10.861], [10.06, 7.42, 6.191], [2.42, 7.739, 7.33], [3.608, 8.227, 9.746], [3.498, 3.488, 13.27], [0.831, 3.448, 9.447], [6.544, 3.984, 10.432], [6.4, 3.985, 6.738], [5.718, 9.704, 10.245], [3.383, 1.251, 11.273], [8.927, 0.934, 11.964], [7.18, 6.887, 5.885], [9.618, 8.591, 7.243], [3.76, 10.246, 11.729], [2.889, 2.609, 8.254], [0.75, 9.461, 9.86], [10.178, 3.355, 10.59], [7.784, 4.394, 9.48], [6.654, 5.325, 5.795], [10.221, 4.788, 11.398], [2.307, 5.9, 5.534], [6.117, 7.909, 5.154], [5.794, 5.84, 16.098], [0.992, 3.598, 6.728], [4.057, 4.406, 9.924], [8.722, 7.001, 5.325], [10.247, 7.372, 10.993], [6.251, 1.048, 8.302], [8.091, 9.01, 7.608], [4.926, 3.811, 12.447], [3.432, 8.661, 8.18], [2.148, 1.096, 10.292], [2.908, 2.103, 12.559], [0.709, 1.144, 8.175], [8.841, 3.228, 9.714], [4.889, 4.062, 7.307], [9.185, 6.14, 11.308], [2.571, 5.163, 8.008], [4.986, 8.916, 5.779], [9.609, 9.926, 11.888], [1.558, 0.14, 9.132], [3.998, 2.961, 14.706], [0.806, 8.001, 5.287], [0.138, 6.085, 6.952], [6.625, 2.439, 6.156], [4.694, 1.982, 10.624], [7.982, 9.606, 18.254], [8.207, 6.4, 12.494], [10.118, 2.005, 11.487], [8.37, 5.83, 9.892], [0.268, 8.904, 11.359], [2.778, 10.134, 8.172], [5.779, 10.182, 15.763], [1.266, 2.675, 8.063], [3.678, 4.028, 8.374], [6.469, 0.862, 6.677], [1.503, 8.651, 12.354], [4.492, 8.959, 10.983], [7.65, 0.948, 10.852], [7.447, 4.266, 7.937], [7.717, 10.283, 6.621], [4.834, 8.659, 7.386], [3.55, 8.438, 5.093], [6.874, 0.177, 9.639], [1.484, 5.181, 6.782], [7.299, 7.582, 7.371], [2.554, 4.747, 13.137], [7.958, 9.591, 9.088], [8.482, 1.323, 13.449], [5.354, 0.035, 5.752], [5.394, 6.283, 17.675], [2.321, 7.546, 5.715], [5.64, 10.007, 14.162], [10.292, 5.425, 17.733], [3.698, 4.327, 23.856], [6.143, 7.821, 23.904], [7.873, 0.832, 20.222], [6.463, 6.069, 22.092], [7.58, 0.822, 22.372], [5.47, 9.719, 18.423], [3.742, 6.066, 21.896], [6.877, 0.799, 16.332], [2.627, 7.88, 20.22], [8.997, 9.569, 21.895], [7.58, 4.32, 22.378], [8.951, 7.822, 23.853], [3.697, 0.822, 23.847], [2.331, 7.818, 22.374], [6.138, 0.817, 23.897], [1.36, 4.231, 18.427], [5.183, 0.893, 20.155], [2.75, 2.384, 18.405], [9.28, 9.461, 19.733], [8.828, 3.737, 15.628], [8.944, 0.824, 23.848], [6.162, 8.674, 16.321], [1.335, 0.786, 18.617], [10.245, 6.069, 23.481], [7.91, 7.788, 20.148], [2.332, 4.321, 22.378], [4.996, 9.567, 23.475], [6.462, 2.572, 22.09], [1.217, 9.57, 22.094], [6.587, 4.194, 18.407], [4.301, 0.395, 16.127], [6.142, 4.316, 23.907], [1.68, 7.972, 16.482], [8.99, 2.575, 21.896], [4.994, 6.068, 23.483], [2.328, 0.821, 22.376], [3.741, 2.577, 21.897], [9.205, 5.963, 19.689], [7.583, 7.819, 22.377], [4.1, 2.582, 19.864], [1.212, 6.069, 22.086], [10.37, 0.767, 20.046], [7.884, 5.96, 18.123], [7.933, 2.591, 18.259], [9.283, 2.561, 19.802], [8.949, 4.327, 23.853], [3.744, 9.567, 21.891], [1.211, 2.57, 22.086], [2.616, 0.787, 20.286], [5.148, 7.726, 19.806], [2.618, 4.306, 20.182], [10.439, 7.605, 19.49], [3.21, 2.144, 16.409], [5.35, 2.474, 18.186], [10.244, 9.569, 23.483], [3.865, 6.138, 19.758], [0.893, 7.817, 23.903], [0.887, 0.821, 23.905], [4.993, 2.57, 23.482], [2.381, 6.18, 18.344], [0.892, 4.317, 23.904], [10.392, 4.315, 20.016], [3.7, 7.82, 23.846], [4.074, 9.611, 19.863], [10.242, 2.57, 23.48], [6.56, 8.012, 18.282], [2.718, 9.618, 18.351], [6.655, 0.864, 18.555], [6.467, 9.568, 22.084], [8.99, 6.072, 21.895], [2.227, 5.904, 15.332], [4.742, 6.276, 14.999], [10.234, 6.171, 15.051], [5.114, 4.461, 19.773], [7.821, 4.304, 20.201], [7.333, 6.333, 15.63], [6.664, 2.68, 14.48], [0.158, 2.48, 18.213], [4.586, 7.83, 12.083], [2.132, 3.929, 16.576], [9.051, 5.477, 16.169], [9.568, 1.49, 15.93], [6.093, 4.253, 16.384], [3.138, 9.621, 14.113], [1.53, 8.078, 18.272], [2.334, 6.407, 11.373], [1.584, 1.073, 16.365], [0.21, 9.624, 18.161], [6.542, 7.678, 13.652]]}, "structure_after_r2SCAN": {"cell_angstrom": [10.5, 10.5, 29.0], "elements": "Si Si O O Si O O Si O Si Si Si O O O O Si Si O O O O Si O O O O O Si O Si O O O O O Si O Si O Si O O O O O O O O O Si O Si Si Si Si O Si O O O O O Si Si O O O O O O Si O O O O O O Hf O O O O O Hf O O Hf O Hf O O Hf O O O Hf Hf O Hf Hf O O Hf O O O O Hf Hf O Hf Hf Hf O O O O Hf O O O O O O O Hf O Hf Hf O O Hf O O O O Hf Hf Hf O Hf O O Sr O O O O O Sr O O O Ta Sr O Sr Ta Sr O O Sr", "tags": "1001111011100101110100101010010110101001110001111110100011100001001110101122122121122222211111211212222112122221212111122211111121222121212111221111111111111111111", "positions_angstrom": [[5.105, 3.476, 10.83], [10.06, 7.42, 6.191], [2.42, 7.739, 7.33], [3.596, 8.213, 9.732], [3.483, 3.478, 13.184], [0.853, 3.448, 9.453], [6.564, 3.878, 10.41], [6.4, 3.985, 6.738], [5.688, 9.684, 10.24], [3.361, 1.202, 11.263], [8.929, 0.868, 11.905], [7.18, 6.887, 5.885], [9.618, 8.591, 7.243], [3.713, 10.2, 11.734], [2.889, 2.609, 8.254], [0.746, 9.413, 9.806], [10.18, 3.31, 10.575], [7.795, 4.337, 9.474], [6.654, 5.325, 5.795], [10.182, 4.728, 11.397], [2.307, 5.9, 5.534], [6.117, 7.909, 5.154], [5.631, 5.719, 15.912], [0.992, 3.598, 6.728], [4.08, 4.382, 9.914], [8.722, 7.001, 5.325], [10.251, 7.31, 10.908], [6.251, 1.048, 8.302], [8.091, 9.01, 7.608], [4.937, 3.768, 12.405], [3.432, 8.661, 8.18], [2.126, 1.062, 10.281], [2.87, 2.112, 12.487], [0.709, 1.144, 8.175], [8.872, 3.182, 9.654], [4.889, 4.062, 7.307], [9.187, 6.1, 11.276], [2.571, 5.163, 8.008], [4.986, 8.916, 5.779], [9.596, 9.862, 11.809], [1.543, 0.12, 9.118], [3.966, 2.947, 14.614], [0.806, 8.001, 5.287], [0.138, 6.085, 6.952], [6.625, 2.439, 6.156], [4.68, 1.921, 10.596], [7.929, 9.441, 18.033], [8.221, 6.403, 12.454], [10.117, 1.943, 11.437], [8.357, 5.778, 9.878], [0.259, 8.838, 11.296], [2.778, 10.134, 8.172], [5.767, 10.07, 15.55], [1.266, 2.675, 8.063], [3.678, 4.028, 8.374], [6.469, 0.862, 6.677], [1.478, 8.569, 12.301], [4.462, 8.937, 10.988], [7.635, 0.928, 10.828], [7.447, 4.266, 7.937], [7.717, 10.283, 6.621], [4.834, 8.659, 7.386], [3.55, 8.438, 5.093], [6.844, 0.154, 9.636], [1.484, 5.181, 6.782], [7.299, 7.582, 7.371], [2.531, 4.721, 12.993], [7.933, 9.57, 9.088], [8.49, 1.238, 13.388], [5.354, 0.035, 5.752], [5.261, 6.18, 17.489], [2.321, 7.546, 5.715], [5.682, 9.957, 13.947], [10.185, 5.245, 17.522], [3.657, 4.156, 23.613], [6.102, 7.651, 23.66], [7.83, 0.666, 19.989], [6.422, 5.899, 21.848], [7.539, 0.651, 22.128], [5.408, 9.558, 18.191], [3.701, 5.896, 21.652], [6.855, 0.66, 16.159], [2.565, 7.712, 19.945], [8.956, 9.398, 21.652], [7.539, 4.15, 22.134], [8.91, 7.651, 23.609], [3.656, 0.652, 23.604], [2.29, 7.648, 22.13], [6.097, 0.646, 23.653], [1.278, 4.059, 18.209], [5.135, 0.736, 19.926], [2.673, 2.229, 18.178], [9.232, 9.288, 19.495], [8.704, 3.626, 15.41], [8.903, 0.653, 23.605], [6.117, 8.55, 16.087], [1.276, 0.614, 18.388], [10.204, 5.898, 23.237], [7.86, 7.615, 19.905], [2.29, 4.15, 22.134], [4.955, 9.397, 23.232], [6.421, 2.401, 21.846], [1.176, 9.399, 21.85], [6.521, 4.011, 18.184], [4.282, 0.275, 15.902], [6.101, 4.146, 23.664], [1.701, 7.88, 16.235], [8.949, 2.404, 21.652], [4.953, 5.897, 23.24], [2.287, 0.651, 22.133], [3.7, 2.407, 21.654], [9.142, 5.79, 19.454], [7.542, 7.648, 22.134], [4.036, 2.42, 19.628], [1.171, 5.898, 21.843], [10.321, 0.59, 19.813], [7.789, 5.809, 17.887], [7.865, 2.43, 18.038], [9.226, 2.388, 19.571], [8.908, 4.156, 23.61], [3.703, 9.396, 21.648], [1.17, 2.399, 21.843], [2.57, 0.627, 20.042], [5.093, 7.58, 19.614], [2.571, 4.148, 19.935], [10.384, 7.431, 19.238], [3.136, 1.992, 16.206], [5.281, 2.306, 17.953], [10.202, 9.398, 23.239], [3.824, 5.976, 19.488], [0.852, 7.647, 23.66], [0.846, 0.651, 23.662], [4.952, 2.399, 23.239], [2.298, 6.004, 18.086], [0.85, 4.147, 23.66], [10.34, 4.142, 19.798], [3.659, 7.65, 23.602], [4.024, 9.457, 19.631], [10.201, 2.4, 23.237], [6.497, 7.854, 18.078], [2.669, 9.462, 18.118], [6.598, 0.696, 18.341], [6.426, 9.398, 21.84], [8.949, 5.901, 21.652], [2.05, 5.747, 15.176], [4.565, 6.2, 14.846], [10.086, 6.121, 14.899], [5.058, 4.299, 19.538], [7.771, 4.144, 19.957], [7.172, 6.182, 15.439], [6.573, 2.504, 14.364], [0.088, 2.304, 17.99], [4.537, 7.77, 12.045], [1.961, 3.718, 16.334], [8.906, 5.354, 15.976], [9.545, 1.386, 15.721], [5.939, 4.137, 16.199], [3.069, 9.276, 14.171], [1.49, 7.923, 18.038], [2.351, 6.374, 11.262], [1.548, 0.864, 16.152], [0.158, 9.447, 17.927], [6.514, 7.623, 13.549]]}, "run_times": ["melt and quench of 2 cells with the learned potential PET-MAD, 64 runs (163 atoms): 2,571 to 5,003 s each on 4 vCPUs (AMD EPYC, Intel Xeon).", "r²SCAN relaxation, 128 runs (163 atoms): 130 to 856 s each on 16 vCPUs (AMD EPYC, Intel Xeon).", "HSE06 single point, 4 runs (163 atoms): 419 to 709 s each on 16 vCPUs (AMD EPYC, Intel Xeon)."]}